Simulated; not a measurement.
{"formula": "LaAgSbF", "space_group": "P4/nmm", "property": "refractive index and optical absorption", "method": {"name": "r²SCAN by independent particles, moved to HSE06's gap, without excitons, local fields, phonons or spin–orbit coupling", "program": "dft", "known_error": "In our test on PbTe, whose gap spin–orbit coupling nearly closes, this method falsely made it a solar cell of 28% efficiency."}, "notes": ["If p, d or f levels of Sb form a band edge, spin–orbit coupling mixes them, which can shrink the spread between polarisations. r²SCAN misplaces the f levels of La, so the transitions from or to them are unreliable.", "The onsets share the error of HSE06's gap. In our tests on 80 compounds of Cu or Ag, HSE06 missed the measured gap by 0.35 eV on average, and was usually too narrow.", "The remaining notes are on the crystal's structure and ground state.", "r²SCAN puts Cu's and Ag's filled d levels too high, so such a compound's gap is typically 0.6 to 1.1 eV too narrow, and can close."], "caution": "Some of these results are doubtful; see the notes after them.", "values": {"refractive_index_at_long_wavelengths": 4.13, "electronic_permittivity": 17.1, "refractive_index_at_589_nm": 4.42, "refractive_index_at_589_nm_by_polarisation": {"across c": 4.18, "along c": 4.88}, "birefringence_at_long_wavelengths": 1.021, "birefringence_at_589_nm": 0.705, "abbe_number": null, "onset_of_direct_absorption_at_1_per_μm_eV": 0.26, "onset_above_band_gap_eV": 0.07, "onset_of_direct_absorption_at_10_per_μm_eV": 1.85, "direct_absorption_at_589_nm_per_μm": 32, "efficiency_of_an_ideal_solar_cell_0.5_μm_thick_by_direct_absorption_percent": 1.2}, "structure": {"origin_choice": 2, "cell": {"a": 4.298, "c": 9.291}, "sites": [["La", "2c", 0.25, 0.25, 0.3374], ["Ag", "2a", 0.75, 0.25, 0], ["Sb", "2c", 0.25, 0.25, 0.797], ["F", "2b", 0.75, 0.25, 0.5]], "relaxed_in": "r²SCAN", "starting_structure": "a calculated one from the Alexandria database"}, "ground_state": {"method": "r²SCAN", "program": "dft", "energy_above_hull_meV_per_atom": 54, "magnetic_order": "none"}, "notes_on_the_results": {"notes": ["Spin–orbit coupling takes much of HSE06's gap, so this spectrum, which lacks it, may be far from the real one.", "Every transition is moved up by 0.08 eV, which makes the least direct gap 0.26 eV, as in HSE06. The band gap in HSE06 is 0.19 eV, and without phonons nothing is absorbed between the two.", "The transition across r²SCAN's least direct gap, at Z, is allowed: its Kane energy 2|p|²/m is 2.85 eV, as a mean over polarisations (4.3 across c and 0.00 along c). That is summed over the 2 transitions within about 0.03 eV of the lowest.", "Some polarisation reaches 1 per μm at 0.26 eV, and at 1.52 eV all of them do, a spread of 1.26 eV. By axis, it is first reached at 0.26 eV across c and 1.52 eV along c.", "Up to 7 eV, the mean ε₂, smoothed by 0.1 eV, has peaks of 5.9 at 0.4 eV, 19 at 2.7 eV and 14 at 3.5 eV.", "Light of 589 nm lies above the direct gap, so the index there is the real part of a complex one, which we haven't tested and which can change fast with the wavelength. The mean index doesn't rise from 656 nm to 486, where it is 5.05 and 4.06, so it has no Abbe number.", "Sunlight (AM1.5G) offers 69.0 mA/cm² above the band gap of 0.19 eV, of which a film 500 nm thick on a mirror, with no reflection at its front, absorbs 67.7 by direct transitions. With only the radiative loss of a perfect absorber with that gap, a film's efficiency would be 1.2%.", "Spin–orbit coupling, which is left out, leaves little or no band gap, and may move the onsets too. A solar cell's efficiency could be far from this one."]}, "run_times": {"this_property": ["HSE06 single point with band energies, 4 runs (8 atoms, 147 k-points): from 28 s (bands at 9 k-points) to 37 s (bands at 6 k-points) on 16 vCPUs (AMD EPYC), summing to 2.1 min.", "HSE06 single point (8 atoms, 147 k-points): 20 s on 16 vCPUs (AMD EPYC).", "r²SCAN single point with independent-particle optics (8 atoms, 384 k-points, 192-point k-mesh for the optics, 109 bands, k·p interpolation between the k-points): 63 s on 4 vCPUs (AMD EPYC).", "r²SCAN single point with independent-particle optics (8 atoms, 384 k-points, 1 k-point for the optics, 35 empty bands): 23 s on 4 vCPUs (AMD EPYC).", "Together these used 45 vCPU-minutes."]}}